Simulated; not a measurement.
{"formula": "Ba3Ti2VO8", "space_group": "P-3m1", "property": "band gap and magnetic moments under pressure", "method": {"name": "r²SCAN+U (U = 1.4 eV on Ti and 1 eV on V), from cells of slightly less and more volume with the shape and atoms relaxed, at 0 K", "program": "dft", "known_error": "In our tests of r²SCAN on nine mostly stiff crystals without moments, the gap's dE/d ln V was on average 1.0 eV from the measured one and its dE/dP 7 meV per GPa, though a soft crystal's error per GPa can be many times that, and those tests say nothing of a magnet's slopes."}, "notes": ["The remaining notes are on the crystal's structure and ground state.", "In our tests on oxides, the gap in r²SCAN with a U missed measured ones by 0.5 eV on average, and was about as often too wide as too narrow.", "r²SCAN+U can choose the wrong magnetic order, or give one to a crystal that really has none."], "caution": "The crystal's structure or ground state is in some doubt; see the notes after the results.", "structure": {"cell": {"a": 5.8, "c": 7.472}, "sites": [["Ba", "1a", 0, 0, 0], ["Ba", "2d", "1/3", "2/3", 0.3502], ["Ti", "2d", "1/3", "2/3", 0.7807], ["V", "1b", 0, 0, 0.5], ["O", "2d", "1/3", "2/3", 0.0187], ["O", "6i", 0.1666, 0.8334, 0.6811]], "relaxed_in": "r²SCAN+U (U = 1.4 eV on Ti and 1 eV on V)", "starting_structure": "a calculated one from the Alexandria database"}, "values": {"gap_slope_with_pressure_meV_per_GPa": -25.4, "gap_slope_with_log_volume_eV": 2.27, "least_direct_gap_slope_with_log_volume_eV": 2.54, "log_moment_slope_with_log_volume": 0.1, "hydrostatic_bulk_modulus_GPa": 89.2}, "ground_state": {"method": "r²SCAN+U", "program": "dft", "energy_above_hull_meV_per_atom": 26, "band_gap_eV": 2.24, "magnetic_order": "antiferromagnetic"}, "notes_on_the_results": {"notes": ["With 2% less and more volume (steps of 0.02 in ln V), and the shape and atoms relaxed, in the same magnetic order, the pressure changes by +1.86 and −1.71 GPa, which is a bulk modulus of 89.2 GPa. Each 1% of volume changes a by 0.39% and c by 0.22%.", "The r²SCAN+U gap changes by −45 meV when squeezed and by +45 meV when stretched, so dE/d ln V is 2.27 eV and dE/dP is −25.4 meV per GPa.", "The least direct gap changes by −49 meV when squeezed and by +53 meV when stretched, so its dE/d ln V is 2.54 eV and its dE/dP is −28.5 meV per GPa.", "The integral of the spin density's size, which is 0.22 μB per atom, changes by −0.20% when squeezed and by +0.20% when stretched, so d ln m/d ln V is 0.10.", "The remaining notes are on the crystal's structure and ground state.", "The lowest calculated mixture of competing phases rests on the fitted energy of V, with which that metal's compounds are usually off by 0.1 eV for each of its atoms, and seldom by over 0.3. Alloys and other metal-rich compounds of V are left out in r²SCAN+U, and one of them might lower the mixture."]}, "run_times": {"this_property": ["r²SCAN+U relaxation in a fixed cell, 7 runs (28 atoms, 96 k-points, spin-polarised): from 46 s (3 steps) to 1.7 min (4 steps) on 16 vCPUs (Intel Xeon), summing to 8.3 min.", "r²SCAN+U single point with band energies, 3 runs (28 atoms, 96 k-points, bands at 50 k-points, spin-polarised): 30 to 54 s each on 16 vCPUs, summing to 2.2 min.", "Together these used 2.8 vCPU-hours."]}}